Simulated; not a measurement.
{"material": "amorphous SiO₂/largely crystalline HfO₂ with an oxide layer of 50% Ca and 50% Ce, at 10.9×10¹⁴ cations/cm²", "family": "thinner and thicker dipole layers between amorphous silica and largely crystalline hafnia", "design": {"dopant": "Ca", "codopant": "Ce", "share": 50, "cations": 12}, "added_cations_1e14_per_cm2": {"Ca": 5.44, "Ce": 5.44}, "method": "Learned potentials made this structure. NEP89 quenched the two films, and PET-MAD relaxed them, and then, with every mass set to 25 u, melted the middle of the stack at 5000 K, held it at 3200 K for 4.5 ps, cooled it to 1400 K in 9 ps and then to 100 K, and relaxed it. r²SCAN at 500 eV (PAW, Γ point, dipole correction) then relaxed it for up to 12 steps, towards 0.12 eV/Å. Atoms tagged 0 stayed where the potentials put them, and those tagged 2 moved as one body. The undoped stacks' and crystalline oxides' values were calculated beforehand in the DFT code, with the same PAW files. A threshold shift is the vacuum step of a blank, which is the same stack with a layer of HfO₂, less this stack's. The blank's layer has as many cations as this one. What HSE06 adds to the blank is taken from a blank with eight. No cell was tested for whether bonds still join the silica to the hafnia.", "check_against_measurements": "At this dose the method failed its check. With La, Al and Y, mean shifts from the blank were 0.37 V off, where predicting no shift gives 0.29, though the three came out in the measured order. From the stack with no layer, which wasn't the check's zero, they were 0.20 V off. The measured values were interpolated or scaled from other doses, and the other elements and quantities are unchecked at this one. No measured shift was compared for Ca. No measured shift was compared for Ce.", "limits": "There is no silicon channel, gate metal or fixed charge, and the layer was put at the interface by hand. The potentials have no explicit long-range electrostatics. PET-MAD's energies favour large dipoles more than r²SCAN's do, so it probably exaggerates differences between layers. The slab's free faces can set its gap. The melt's height is fixed by an assumed volume for each oxide, which the added thickness mostly repeats.", "note": "This is one small glass. Its step scatters from glass to glass by 0.6 to 1.2 V, depending on the layer, so only the mean of many is a prediction. A state's shares are as the DFT code divides it among the atoms, and another division would give other shares.", "zero_of_the_shifts": "The blank only adds HfO₂ to HfO₂, which should shift nothing, yet its vacuum step lies 0.41 ± 0.05 V from that of the stack with no layer, for an unknown cause. So the zero of these shifts is unsure by about that much, and those from the blank were mostly more negative than the measured ones.", "threshold_shift_of_all_cells_V": {"mean": -0.842, "standard_error": 0.06, "cells": 122, "mean_from_the_stack_with_no_layer": -0.416}, "r2SCAN": {"vacuum_step_hafnia_less_silica_eV": -1.19, "slab_gap_eV": 1.68, "highest_filled_state_shares": {"O": 0.88, "Si": 0.0, "Hf": 0.03, "Ce": 0.1, "Ca": 0.0}, "lowest_empty_state_shares": {"O": 0.04, "Si": 0.0, "Hf": 0.0, "Ce": 0.96, "Ca": 0.0}, "threshold_shift_V": -0.939, "largest_force_left_eV_per_angstrom": 0.094, "dopants": {"Ca": {"effective_coordination_number": 5.32, "oxygen_bond_angstrom": 2.367, "share_of_its_oxygens_on_Si": 0.5, "share_of_its_oxygens_on_Hf": 0.46}, "Ce": {"effective_coordination_number": 5.17, "oxygen_bond_angstrom": 2.24, "share_of_its_oxygens_on_Si": 0.13, "share_of_its_oxygens_on_Hf": 0.83}}, "Si_O_Si_bridges": 43, "oxygens_on_one_Si": 11, "O_O_bonds": 0}, "structure_from_the_learned_potentials": {"cell_angstrom": [10.5, 10.5, 30.0], "elements": "O Si O O O O O O O O O O O Si Si Si O O Si Si O O O O Si Si O Si Si O Si O Si O O O O Si O Si Si O O O Si O O O O O Si O O O O O O O Si O Si O Si O O Si Si Si Si O O O O Hf O O O Hf O O O Hf O O Hf O O Hf Hf O O Hf O O O O Hf O O O O Hf Hf O Hf O Hf Hf O Hf O O O Hf O O Hf O O Hf O O O Hf Hf O Hf O O O O Hf Hf O O Hf O O O O O Hf O O O O O O Ce Ce O Ce O Ce Ca O Ca Ca O O O O O Ce O O O O Ca Ca Ca Ce O O", "tags": "100110001110111100110010000011100110110001111101011010011110000111001100121121222111221122211111122121222221211212221121221121112212211221112221111111111111111111111111111111", "positions_angstrom": [[7.245, 2.129, 15.205], [8.002, 7.991, 5.955], [7.133, 3.147, 7.326], [8.018, 6.373, 9.142], [3.115, 4.846, 10.716], [8.863, 3.274, 5.418], [6.727, 7.056, 5.568], [1.797, 2.548, 8.405], [0.6, 1.589, 10.355], [6.14, 1.12, 19.0], [1.906, 0.823, 17.489], [3.029, 1.208, 6.491], [7.541, 6.594, 11.824], [7.759, 2.667, 10.919], [1.534, 0.561, 11.146], [0.776, 1.225, 14.166], [7.755, 9.486, 5.293], [6.931, 1.698, 5.069], [6.479, 10.442, 11.705], [2.122, 8.244, 10.926], [6.109, 5.636, 7.701], [7.339, 0.576, 7.429], [0.73, 4.375, 9.636], [2.779, 5.827, 8.306], [5.842, 5.8, 6.114], [6.678, 1.872, 8.196], [9.803, 2.257, 7.874], [6.895, 0.259, 5.87], [4.807, 9.1, 9.437], [2.653, 5.288, 13.355], [3.705, 4.728, 12.319], [10.271, 7.116, 8.086], [10.006, 3.238, 6.555], [3.081, 0.957, 11.119], [2.576, 6.632, 18.884], [5.298, 10.439, 5.873], [5.764, 7.837, 9.108], [6.502, 5.363, 11.679], [10.113, 4.796, 7.001], [2.876, 5.554, 6.707], [8.895, 7.682, 8.744], [7.447, 9.188, 12.071], [9.156, 3.002, 10.24], [5.746, 10.196, 10.23], [8.847, 2.364, 15.25], [1.2, 4.327, 17.194], [8.03, 8.326, 7.539], [5.868, 5.36, 10.182], [1.516, 6.285, 6.122], [5.442, 10.342, 12.925], [8.468, 7.96, 11.748], [4.183, 9.732, 8.038], [7.228, 3.916, 11.851], [0.881, 2.665, 5.906], [4.234, 6.1, 5.983], [9.054, 8.335, 10.233], [2.234, 8.108, 12.534], [3.669, 8.484, 10.411], [1.958, 5.447, 9.71], [3.01, 3.944, 6.513], [10.464, 6.344, 6.662], [6.355, 4.455, 5.298], [4.367, 0.51, 7.076], [4.245, 3.225, 12.265], [1.261, 9.555, 10.551], [6.417, 6.361, 9.057], [2.219, 2.569, 6.825], [7.271, 3.165, 5.713], [0.149, 2.776, 9.32], [1.495, 6.886, 10.31], [9.401, 7.14, 5.656], [5.075, 1.674, 7.979], [7.734, 7.366, 21.179], [9.278, 10.033, 24.503], [4.143, 1.601, 21.25], [10.018, 1.217, 18.833], [5.778, 8.57, 23.11], [9.344, 1.395, 20.689], [2.278, 0.793, 22.923], [2.279, 3.318, 23.112], [7.528, 0.827, 24.879], [0.03, 10.388, 17.275], [7.338, 4.907, 20.471], [9.293, 3.398, 20.066], [7.527, 7.451, 23.4], [4.026, 6.078, 24.871], [0.64, 6.5, 15.61], [2.172, 6.388, 16.864], [2.278, 10.035, 24.504], [4.029, 8.885, 24.931], [9.276, 0.787, 22.92], [5.921, 0.46, 20.887], [7.905, 10.19, 20.646], [9.324, 3.866, 15.627], [4.01, 7.1, 21.226], [5.6, 7.007, 18.875], [3.03, 9.901, 16.495], [4.028, 0.827, 24.875], [2.278, 8.568, 23.112], [4.33, 1.301, 16.273], [5.779, 6.044, 22.918], [6.185, 1.773, 16.929], [4.028, 2.202, 23.404], [9.278, 3.313, 23.115], [5.778, 4.787, 24.5], [7.525, 3.637, 24.93], [4.026, 7.454, 23.401], [2.212, 1.116, 20.673], [7.527, 8.885, 24.926], [5.936, 6.351, 20.722], [2.663, 9.844, 19.959], [0.529, 3.634, 24.93], [0.181, 10.23, 20.884], [5.779, 10.036, 24.503], [9.28, 8.564, 23.112], [0.525, 6.075, 24.88], [9.464, 8.777, 20.61], [9.387, 9.126, 15.805], [9.281, 6.037, 22.919], [3.679, 8.282, 19.486], [2.272, 6.042, 22.921], [4.028, 3.637, 24.929], [6.036, 7.721, 14.547], [9.38, 5.448, 20.716], [0.527, 7.448, 23.405], [6.825, 10.33, 16.659], [6.364, 3.326, 19.639], [3.433, 7.53, 15.699], [0.528, 8.884, 24.931], [7.527, 6.078, 24.871], [2.463, 2.809, 19.488], [2.278, 4.786, 24.503], [7.527, 2.2, 23.405], [0.108, 7.258, 21.185], [9.343, 8.944, 18.589], [0.528, 2.199, 23.404], [5.778, 3.319, 23.109], [5.038, 3.204, 18.006], [5.404, 9.164, 20.297], [0.756, 4.735, 20.99], [5.78, 0.793, 22.922], [9.278, 4.785, 24.503], [0.526, 0.825, 24.875], [9.425, 1.47, 16.499], [4.409, 9.092, 17.731], [1.839, 2.387, 14.522], [3.376, 9.834, 14.519], [7.315, 7.714, 16.819], [2.634, 5.024, 20.653], [6.794, 9.049, 18.38], [1.454, 8.721, 17.141], [9.737, 3.477, 17.97], [0.892, 0.033, 15.259], [7.586, 9.132, 14.862], [0.684, 8.408, 14.287], [1.121, 0.501, 12.742], [9.512, 7.175, 17.1], [5.372, 6.48, 16.567], [3.583, 5.008, 16.539], [9.537, 5.699, 18.772], [6.652, 2.393, 9.711], [5.131, 5.665, 12.555], [9.403, 7.988, 13.035], [2.98, 2.954, 17.315], [7.275, 2.134, 21.206], [9.746, 1.832, 13.976], [0.6, 2.121, 21.401], [4.85, 4.578, 20.39], [3.918, 2.658, 10.035], [3.792, 1.366, 13.403], [0.878, 4.477, 14.58], [4.155, 8.093, 13.64], [7.457, 1.262, 11.724], [7.501, 3.218, 17.952]]}, "structure_after_r2SCAN": {"cell_angstrom": [10.5, 10.5, 30.0], "elements": "O Si O O O O O O O O O O O Si Si Si O O Si Si O O O O Si Si O Si Si O Si O Si O O O O Si O Si Si O O O Si O O O O O Si O O O O O O O Si O Si O Si O O Si Si Si Si O O O O Hf O O O Hf O O O Hf O O Hf O O Hf Hf O O Hf O O O O Hf O O O O Hf Hf O Hf O Hf Hf O Hf O O O Hf O O Hf O O Hf O O O Hf Hf O Hf O O O O Hf Hf O O Hf O O O O O Hf O O O O O O Ce Ce O Ce O Ce Ca O Ca Ca O O O O O Ce O O O O Ca Ca Ca Ce O O", "tags": "100110001110111100110010000011100110110001111101011010011110000111001100121121222111221122211111122121222221211212221121221121112212211221112221111111111111111111111111111111", "positions_angstrom": [[7.119, 2.482, 14.976], [8.002, 7.991, 5.955], [7.133, 3.147, 7.326], [8.039, 6.365, 9.13], [3.178, 4.809, 10.687], [8.863, 3.274, 5.418], [6.727, 7.056, 5.568], [1.797, 2.548, 8.405], [0.608, 1.502, 10.25], [6.408, 1.05, 18.673], [1.951, 0.972, 17.399], [3.029, 1.208, 6.491], [7.765, 6.418, 11.82], [7.826, 2.552, 10.91], [1.445, 0.45, 11.091], [0.61, 1.445, 13.821], [7.755, 9.486, 5.293], [6.931, 1.698, 5.069], [6.452, 10.373, 11.65], [2.096, 8.184, 10.849], [6.109, 5.636, 7.701], [7.339, 0.576, 7.429], [0.757, 4.328, 9.663], [2.779, 5.827, 8.306], [5.842, 5.8, 6.114], [6.678, 1.872, 8.196], [9.803, 2.257, 7.874], [6.895, 0.259, 5.87], [4.786, 9.065, 9.421], [2.867, 5.447, 13.291], [3.832, 4.709, 12.262], [10.271, 7.116, 8.086], [10.006, 3.238, 6.555], [2.982, 0.853, 11.241], [2.683, 6.768, 18.56], [5.298, 10.439, 5.873], [5.799, 7.832, 9.139], [6.647, 5.254, 11.661], [10.113, 4.796, 7.001], [2.876, 5.554, 6.707], [8.895, 7.682, 8.744], [7.208, 8.948, 11.831], [9.208, 2.958, 10.252], [5.607, 10.237, 10.23], [8.731, 2.618, 14.981], [1.286, 4.418, 16.856], [8.03, 8.326, 7.539], [5.976, 5.305, 10.182], [1.516, 6.285, 6.122], [5.562, 10.382, 12.976], [8.447, 7.908, 11.68], [4.183, 9.732, 8.038], [7.299, 3.781, 11.867], [0.881, 2.665, 5.906], [4.234, 6.1, 5.983], [9.1, 8.325, 10.221], [2.174, 8.099, 12.451], [3.648, 8.384, 10.346], [1.988, 5.394, 9.702], [3.01, 3.944, 6.513], [10.464, 6.344, 6.662], [6.355, 4.455, 5.298], [4.367, 0.51, 7.076], [4.279, 3.179, 12.232], [1.251, 9.478, 10.401], [6.44, 6.344, 9.058], [2.219, 2.569, 6.825], [7.271, 3.165, 5.713], [0.164, 2.747, 9.3], [1.467, 6.803, 10.305], [9.401, 7.14, 5.656], [5.075, 1.674, 7.979], [7.968, 7.421, 20.844], [9.501, 10.145, 24.181], [4.409, 1.746, 20.885], [9.984, 1.447, 18.492], [6.001, 8.681, 22.788], [9.516, 1.572, 20.39], [2.501, 0.904, 22.601], [2.502, 3.429, 22.789], [7.752, 0.938, 24.557], [0.006, 10.623, 16.99], [7.452, 4.996, 20.144], [9.451, 3.584, 19.792], [7.75, 7.563, 23.077], [4.25, 6.189, 24.549], [0.85, 6.673, 15.315], [2.347, 6.3, 16.594], [2.502, 10.146, 24.182], [4.252, 8.997, 24.609], [9.499, 0.898, 22.598], [6.148, 0.482, 20.592], [8.122, 10.296, 20.49], [9.286, 4.107, 15.334], [4.192, 7.216, 20.92], [5.744, 7.08, 18.523], [3.076, 10.066, 16.349], [4.252, 0.939, 24.552], [2.502, 8.679, 22.79], [4.314, 1.392, 15.935], [6.002, 6.155, 22.596], [6.217, 1.835, 16.688], [4.251, 2.314, 23.082], [9.501, 3.424, 22.793], [6.001, 4.898, 24.178], [7.748, 3.748, 24.607], [4.25, 7.565, 23.079], [2.41, 1.233, 20.374], [7.75, 8.997, 24.604], [6.12, 6.48, 20.403], [2.964, 9.952, 19.75], [0.752, 3.746, 24.607], [0.42, 10.406, 20.413], [6.002, 10.147, 24.181], [9.503, 8.676, 22.789], [0.748, 6.187, 24.557], [9.676, 8.945, 20.298], [9.426, 9.37, 15.543], [9.505, 6.148, 22.596], [3.863, 8.355, 19.205], [2.496, 6.153, 22.599], [4.252, 3.748, 24.607], [6.087, 7.673, 14.29], [9.491, 5.608, 20.425], [0.751, 7.559, 23.083], [6.794, 10.398, 16.247], [6.391, 3.394, 19.45], [3.707, 7.411, 15.595], [0.752, 8.995, 24.609], [7.751, 6.19, 24.549], [2.586, 3.006, 19.286], [2.501, 4.897, 24.18], [7.75, 2.311, 23.083], [0.327, 7.43, 20.872], [9.379, 9.131, 18.283], [0.752, 2.311, 23.081], [6.001, 3.431, 22.787], [5.034, 3.047, 17.9], [5.685, 9.16, 19.979], [0.866, 4.89, 20.758], [6.004, 0.905, 22.6], [9.501, 4.896, 24.181], [0.749, 0.936, 24.553], [9.251, 1.696, 16.231], [4.504, 9.264, 17.487], [1.7, 2.616, 13.848], [3.214, 9.714, 14.389], [7.498, 7.773, 16.483], [2.738, 5.164, 20.374], [6.912, 9.131, 18.014], [1.421, 8.975, 16.792], [9.708, 3.684, 17.665], [0.865, 0.488, 15.1], [7.608, 9.132, 14.56], [0.753, 8.792, 14.133], [0.774, 0.36, 12.593], [9.764, 7.405, 16.815], [5.673, 6.317, 16.29], [3.802, 4.942, 16.402], [9.663, 5.878, 18.472], [6.699, 2.34, 9.717], [5.282, 5.574, 12.525], [9.307, 8.168, 13.0], [3.021, 2.996, 17.116], [7.451, 2.232, 20.889], [9.568, 2.041, 13.687], [0.791, 2.241, 21.082], [4.96, 4.736, 20.118], [3.835, 2.515, 10.085], [3.821, 1.339, 13.429], [0.812, 4.716, 14.169], [4.101, 7.894, 13.558], [7.565, 1.083, 11.626], [7.46, 3.404, 17.723]]}, "run_times": ["melt and quench of 2 cells with the learned potential PET-MAD, 64 runs (174 atoms): 2,897 to 6,172 s each on 4 vCPUs (AMD EPYC, Intel Xeon).", "r²SCAN relaxation, 128 runs (174 atoms): 492 to 6,508 s each on 16 vCPUs (AMD EPYC, Intel Xeon).", "HSE06 single point, 3 runs (174 atoms): 1,021 to 1,399 s each on 16 vCPUs (Intel Xeon)."]}